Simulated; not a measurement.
{"formula": "RaAuAmSe3", "space_group": "Cmcm", "property": "Bader charges", "method": {"name": "r²SCAN+rVV10, with Bader's analysis of the density", "program": "our DFT code", "known_error": "In our tests on over 100 crystals, our DFT code's and VASP's mean charges of an element differed by 0.01 e in the median, and by about 0.3 e at most, in perchlorates, where our DFT code's match a calculation with all the electrons."}, "notes": ["Sites are numbered by element in the order of the structure's list, and are given only where an element's atoms differ by 0.05 e or more.", "A Bader charge is not an oxidation state: in a salt it's usually smaller, and in an alloy it also counts how the atoms share the space.", "Our own script averages the atoms' charges, and gives any maximum of the density on a bond between two like atoms of a non-metal or metalloid to those atoms.", "Electrons between the atoms, as in an electride, count as an atom's unless the density has a maximum there.", "The values leave out spin–orbit coupling.", "The remaining notes are on the crystal's structure and ground state.", "Nearly all the compounds of Am and Ra from which the hull is built are copies of like elements' compounds, so a missing competing phase is likelier than usual.", "A partly filled 5f shell has several states in r²SCAN, and a calculation can end in one that is up to 0.1 eV per atom above the lowest, with another gap and another ranking of the magnetic orders. In our tests against measurement, r²SCAN bound trivalent americium too weakly, by about 0.8 eV for each Am atom, and tetravalent by 0.4. So it can make americium divalent where it really isn't.", "The ground state's moments on americium are the spins alone, without the orbital moments that spin–orbit coupling brings. In trivalent americium, the usual kind, the orbital moment cancels the spin, so americium may really have no moment.", "r²SCAN puts the filled 5f levels of americium too high and the empty ones too low, which can close a gap, and then makes its magnetic order unreliable.", "r²SCAN+rVV10 can give a metal moments that are too large, or that the real one lacks, and can choose the wrong order."], "structure": {"cell": {"a": 4.288, "b": 14.525, "c": 10.761}, "sites": [["Ra", "4c", 0, 0.251, 0.25], ["Au", "4c", 0, 0.5372, 0.25], ["Am", "4a", 0, 0, 0], ["Se", "4c", 0, 0.9264, 0.25], ["Se", "8f", 0, 0.3621, 0.5508]], "relaxed_in": "r²SCAN+rVV10", "starting_structure": "a guess, made by putting other elements into another crystal's structure, with its cell estimated from like compounds, by learned potentials and a fit to DFT's volumes"}, "values": {"mean_charges_e": {"Ra": 1.49, "Au": -0.2, "Am": 1.62, "Se": -0.97}, "charges_of_unlike_sites_e": {"Se1": -0.89, "Se2": -1.01}, "mean_basin_volumes_Å3": {"Ra": 30.3, "Au": 23.7, "Am": 20.7, "Se": 31.0}}, "ground_state": {"method": "r²SCAN+rVV10", "program": "our DFT code", "energy_above_hull_meV_per_atom": 0, "magnetic_order": "ferromagnetic"}, "run_times": {"this_property": ["Our DFT code, r²SCAN+rVV10 single point with Bader charges (12 atoms, 288 k-points, spin-polarised): 1.9 min on 16 vCPUs (Intel Xeon)."]}}